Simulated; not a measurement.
{"formula": "Mg3Ir2In2", "space_group": "R-3m", "property": "optical response and colour of a metal", "method": {"name": "r²SCAN", "program": "dft", "known_error": "In our tests on 21 metals, its reflectance near 633 nm missed the measured one by 4 percentage points in the median, but by 19 to 28 in copper, TiN and AuAl₂, and in an earlier test by 38 in VN."}, "notes": ["The spectrum is that of independent particles, without local fields or spin–orbit coupling. The free electrons' damping isn't calculated, but taken as 0.1 eV. The transitions between bands are smeared by 0.1 eV, and their lifetimes, which would smooth peaks and dips, are left out.", "A reflectance is a flat surface's at normal incidence, and the colour is that of its mirror reflection in daylight. They and ε are means over polarisations. The film is free-standing and has that mean ε, and the sunlight is AM1.5G. The sphere is far smaller than the wavelength, and a value for a range is a mean over photon energy.", "The lowest plasmon is taken as the first energy at which ε₁ rises through zero with an ε₂ under 2, or under 5 if that zero is sharp. The strongest peak of energy loss can lie far higher. Over 8 eV ε₁ often grazes zero, so the plasmon can be many eV wide, and another zero could have counted. Its energy hasn't been tested against measurement."], "structure": {"cell": {"a": 4.606, "c": 21.385}, "sites": [["Mg", "3a", 0, 0, 0], ["Mg", "6c", 0, 0, 0.1359], ["Ir", "6c", 0, 0, 0.261], ["In", "6c", 0, 0, 0.3971]], "relaxed_in": "r²SCAN", "starting_structure": "a calculated one from the Alexandria database"}, "values": {"unscreened_plasma_energy_of_free_electrons_eV": 4.97, "least_unscreened_plasma_energy_over_polarisations_eV": 2.98, "polarisation_of_plasmon_and_onset": "across c", "lowest_plasmon_eV": 13.3, "interband_onset_eV": null, "reflectance_percent": {"450 nm": 48, "550 nm": 56, "633 nm": 58, "650 nm": 58}, "permittivity_at_633_nm": {"ε1": -2.8, "ε2": 18}, "interband_ε2": {"0.5 eV": 66, "0.75 eV": 33, "1 eV": 21, "1.25 eV": 14, "1.5 eV": 14, "2 eV": 17, "3 eV": 11, "5 eV": 4.7}, "plasmonic_quality_−ε1/ε2_at_633_nm": 0.16, "colour_CIELAB": {"L*": 80, "a*": -1, "b*": 7, "C*": 7}, "sunlight_absorbed_by_an_opaque_piece_percent": 39, "daylight_through_a_10_nm_film_percent": 28, "width_of_hyperbolic_range_eV": 0.0, "absorption_of_a_small_sphere_in_water_um2_per_um3": {"400 to 700 nm": 20, "700 to 1350 nm": 5.5}, "mean_interband_ε2_from_800_to_2500_nm": 25}, "ground_state": {"method": "r²SCAN", "program": "dft", "energy_above_hull_meV_per_atom": 19, "magnetic_order": "none"}, "notes_on_the_results": {"notes": ["The free electrons' plasma energy is 4.97 eV (5.7 across c and 3.0 along c). The plasmon is given for light polarised across c, where the crystal conducts best. That polarisation's ε₁ first rises through zero at 5.21 eV, but with an ε₂ of 4.5 that is too damped to count as a plasmon. With such a loss a zero counts only if its width is under a fifth of its energy, and this one's width is 5.15 eV. The lowest zero that is sharp, or has little loss, is the plasmon at 13.30 eV.", "Up to 8 eV, the mean ε₂ of the transitions between bands has local peaks of 18 at 1.8 eV and 8.5 at 6.4 eV. For light polarised across c, the ε₂ of the transitions between bands is already over 1 at 0.3 eV, the lowest energy that is looked at, so no onset is given. A clear window, in which it stays under 1 just above the plasmon, is looked for only where the plasmon lies under 5 eV.", "At 633 nm, by axis, ε is −7.0 + 15i across c and 5.5 + 24i along c. Depending on the polarisation, it reflects 60% across c and 54% along c, a contrast of 6 points.", "Between 0.5 and 5 eV, a small sphere of it in water absorbs with its most prominent peak at 4.84 eV, where its cross-section for each volume is 82 μm² per μm³ and ε is −1.1 + 4.6i for the polarisation that absorbs most. The sphere's plasmon needs ε₁ near −3.5 and a small ε₂.", "From 0.74 eV to 2.19 eV, ε₁ is negative for one polarisation and positive for another, and that is the widest of several such stretches. But to count as hyperbolic it has to be larger in size than ε₂ in both, and no such range is 0.05 eV wide. Within that stretch it comes nearest at 1.45 eV, where ε is −13 + 15i across c and 13 + 15i along c."]}, "run_times": {"this_property": ["r²SCAN single point with independent-particle optics (7 atoms, 500 k-points, 95 bands, k·p interpolation between the k-points): 61 s on 4 vCPUs (AMD EPYC)."]}}